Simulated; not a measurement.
{"formula": "Sc6Pd5Ge", "space_group": "Immm", "property": "surface energy and work function", "of": {"face": "(0 1 1)", "terminations": ["Pd, with Sc at 0.50 Å, Pd at 0.99 Å, Sc at 1.49 Å, Pd at 1.98 Å, Sc at 2.47 Å, Pd at 2.98 Å, Sc at 3.46 Å and Pd at 3.97 Å beneath it as cut", "Sc, with Ge at 0.50 Å beneath it as cut"]}, "method": {"name": "r²SCAN on a slab", "program": "dft", "known_error": "In our r²SCAN tests, work functions were 0.2 eV too low on average and up to 0.7 (37 faces of 16 crystals), and five elements' mean surface energies within 21% of measurement; compounds' are untested."}, "notes": ["The surface stress is rough: in our test on one face of a metal, it went from 0.8 to 1.9 N/m with the mesh and the thickness.", "The slab's two sides differ, so its energy and stress are their means, and any pair of numbers is in the order of the terminations.", "The slab is bare and stoichiometric. A learned potential (PET-OMat) chose its cut and starting positions, from which r²SCAN relaxed it, with its middle held. A reconstruction may have been missed, and no other thickness was tried."], "values": {"mean_surface_energy_J_per_m2": 1.53, "work_function_eV": [3.59, 3.3], "mean_tensile_surface_stress_averaged_over_directions_N_per_m": 0.7, "outer_atoms_move_out_from_slab_middle_A": [{"Pd": -0.26}, {"Sc": -0.22}]}, "structure": {"cell": {"a": 4.664, "b": 6.614, "c": 14.029}, "sites": [["Sc", "4g", 0, 0.2475, 0], ["Sc", "8l", 0, 0.2508, 0.3326], ["Pd", "2b", 0, 0.5, 0.5], ["Pd", "4i", 0, 0, 0.1659], ["Pd", "4j", 0.5, 0, 0.3315], ["Ge", "2c", 0.5, 0.5, 0]], "relaxed_in": "r²SCAN", "starting_structure": "a calculated one from the Alexandria database", "slab": {"atoms": 24, "thickness_A": 12.0, "surface_cell": {"a": 4.66, "b": 8.1, "gamma": 73.3}}}, "ground_state": {"method": "r²SCAN", "program": "dft", "energy_above_hull_meV_per_atom": 28, "magnetic_order": "none"}, "notes_on_the_results": {"notes": ["The cut breaks 24.9 Sc–Pd (2.83 to 2.89 Å), 13.8 Sc–Sc (3.30 to 3.34 Å), 8.3 Sc–Ge (2.87 Å) and 5.5 Pd–Pd (3.31 Å) bonds per nm², besides 8.3 Pd–Ge (3.31 to 3.32 Å) contacts, for the two new faces together.", "Another cut of this face gives 1.51 J/m²."]}, "run_times": {"this_property": ["The learned potential PET-OMat, first guess at the structure, which DFT may not use (12 atoms): 10 s on 4 vCPUs (AMD EPYC).", "The learned potential PET-OMat, screening and relaxations of candidate slabs, 3 runs (at most 112 atoms): from 26 s (1 face) to 3.1 min (15 faces) on 16 vCPUs, summing to 4.6 min.", "r²SCAN relaxation in a fixed cell, 4 runs (cell with vacuum): from 38 s (60 atoms, 18 k-points, 5 steps) to 82 s (24 atoms, 64 k-points, 5 steps) on 16 vCPUs, summing to 3.8 min.", "r²SCAN single point, 8 runs: from 18 s (24 atoms, 108 k-points, cell with vacuum) to 1.8 min (24 atoms, 84 k-points, cell with vacuum) on 16 vCPUs, summing to 7.7 min.", "Together these used 4.3 vCPU-hours.", "These runs were for 4 cuts of its faces together."]}}